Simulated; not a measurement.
{"formula": "GaAl3N4", "space_group": "Pmn2_1", "property": "elastic stiffness", "method": {"name": "r²SCAN, from the stresses under strains of about 1% with the atoms relaxed, at 0 K", "program": "dft", "known_error": "In our tests of r²SCAN on semiconductors and insulators without moments, the bulk modulus was typically 6% from the measured one (167 crystals), and the shear modulus 4%, mostly too high (57)."}, "notes": ["The constants are the independent ones, in Voigt's notation, with x along a and y in the plane of a and b.", "The first three moduli are a polycrystal's, as Hill's means of Reuss's and Voigt's bounds, and they give the sound speeds and the Debye temperature. The hydrostatic bulk modulus is a single crystal's, in the limit of zero pressure. The minimum conductivity is Cahill's estimate of what vibrations alone would carry in the same solid fully disordered, at high temperature, and isn't the crystal's.", "An elastically stable crystal can still have unstable vibrations.", "The remaining notes are on the crystal's structure and ground state.", "The gap in r²SCAN is typically 20 to 30% too narrow, by our tests."], "structure": {"cell": {"a": 6.248, "b": 5.41, "c": 5.039}, "sites": [["Ga", "2a", 0, 0.1661, 0], ["Al", "2a", 0, 0.8314, 0.4996], ["Al", "4b", 0.2499, 0.3339, 0.4995], ["N", "2a", 0, 0.1651, 0.3899], ["N", "2a", 0, 0.8248, 0.876], ["N", "4b", 0.2444, 0.6631, 0.3758]], "relaxed_in": "r²SCAN", "starting_structure": "a calculated one from the Alexandria database"}, "values": {"bulk_modulus_GPa": 207, "shear_modulus_GPa": 128, "young_modulus_GPa": 318, "poisson_ratio": 0.24, "elastically_stable": true, "elastic_constants_GPa": {"C11": 396, "C12": 136, "C13": 101, "C22": 395, "C23": 101, "C33": 398, "C44": 114, "C55": 115, "C66": 129}, "density_g_per_cm3": 4.03, "hydrostatic_bulk_modulus_GPa": 207, "bulk_modulus_bounds_GPa": [207, 208], "shear_modulus_bounds_GPa": [127, 128], "universal_anisotropy_index": 0.06, "bulk_over_shear_modulus": 1.63, "young_moduli_along_x_y_z_GPa": [336, 336, 359], "linear_compressibilities_along_x_y_z_per_TPa": [1.55, 1.55, 1.72], "longitudinal_sound_speed_km_per_s": 9.68, "transverse_sound_speed_km_per_s": 5.63, "mean_sound_speed_km_per_s": 6.24, "debye_temperature_K": 845, "minimum_lattice_thermal_conductivity_W_per_m_K": 2.4}, "ground_state": {"method": "r²SCAN", "program": "dft", "energy_above_hull_meV_per_atom": 2, "magnetic_order": "none"}, "run_times": {"this_property": ["r²SCAN relaxation in a fixed cell for the elastic constants, 6 runs (16 atoms, 120 k-points): from 14 s to 17 s (both of those: 4 steps) on 16 vCPUs (AMD EPYC), summing to 91 s."]}}